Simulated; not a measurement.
{"formula": "Ca4Ag3F12", "space_group": "Im-3", "property": "relaxed structure and formation energy", "method": {"name": "r²SCAN", "program": "dft", "known_error": "On oxides and halides in our tests, it missed measured formation enthalpies by 0.07 eV per atom and volumes by 1% on average. Its competing phases and elements may have used any of our builds. Put on one zero, their energies agreed within 0.13 meV per atom in nine of ten, but about one magnetic run in fifty ended in another state."}, "notes": ["A learned potential took the relaxation's first steps, and DFT finished it. No distortion of lower symmetry was looked for, except any that an order of spins or orbitals brings, so the crystal may be unstable against one.", "The hull is built from a list of measured and predicted phases of these elements, in the same method. Most of those were relaxed by a learned potential and then loosely by DFT, which in a few left the potential's cell as it was.", "In our tests the cohesive energies of 22 transition metals missed by 0.4 eV per atom on average, and a compound carries its elements' errors in proportion.", "The states at the Fermi level are averaged over about 0.1 eV.", "The formation energy is relative to fcc Ag, fcc Ca and F₂ molecules.", "Our list of phases has no other structure of this formula, so none was compared.", "Without a U, r²SCAN can turn an insulating oxide or halide with moments into a metal.", "r²SCAN can give a metal moments that are too large, or that the real one lacks, and can choose the wrong order."], "caution": "Some of these results are doubtful; see the notes after them.", "structure": {"cell": {"a": 8.499}, "sites": [["Ag", "6b", 0, 0.5, 0.5], ["Ca", "8c", 0.25, 0.25, 0.25], ["F", "24g", 0, 0.1914, 0.3156]], "relaxed_in": "r²SCAN", "before_relaxation": {"source": "a calculated one from the Alexandria database", "space_group": "Im-3", "cell": {"a": 8.62}, "sites": [["Ag", "6b", 0, 0.5, 0.5], ["Ca", "8c", 0.25, 0.25, 0.25], ["F", "24g", 0, 0.1899, 0.3136]]}}, "values": {"formation_energy_eV_per_atom": -3.056, "energy_above_hull_meV_per_atom": 82, "cohesive_energy_eV_per_atom": 4.5, "band_gap_eV": 0.0, "states_at_fermi_level_per_eV_per_atom": 0.79, "unenhanced_sommerfeld_coefficient_mJ_per_K2_per_mol_of_atoms": 1.87, "density_g_per_cm3": 3.85, "volume_Å3_per_atom": 16.15, "magnetic_order": "ferromagnetic", "kind_of_order_is_decided_in_this_method": false, "net_moment_μB_per_formula_unit": 1.0, "dimensions_of_bonding": 3, "is_polar": false, "nearest_neighbours_Å": {"Ca–F": 2.25, "Ag–F": 2.26}, "neighbours": {"Ag": "4 F at 2.26 Å [AgF₄ square]", "Ca": "6 F at 2.25 Å [CaF₆ octahedron, angles 85 to 95°]", "F": "2 Ca at 2.25 Å and 1 Ag at 2.26 Å"}, "shortest_distances_of_other_pairs_Å": {"Ag–Ca": 3.68}, "lowest_mixture_of_other_formulas": [{"formula": "CaF2", "space_group": "Fm-3m", "share_of_atoms": 0.474, "formation_energy_eV_per_atom": -4.245, "structure_is_from": "the Materials Project"}, {"formula": "CaAgF4", "space_group": "I4/mcm", "share_of_atoms": 0.316, "formation_energy_eV_per_atom": -2.798, "structure_is_by_analogy": true}, {"formula": "AgF", "space_group": "P6_3/mmc", "share_of_atoms": 0.21, "formation_energy_eV_per_atom": -1.159, "structure_is_from": "our own calculations"}], "energy_above_that_mixture_meV_per_atom": 82}, "notes_on_the_results": {"notes": ["Through its 4 F, Ag shares corners with 8 Ca. Through its 6 F, Ca shares corners with 6 Ag and 6 Ca (Ca–F–Ca 141°).", "The AgF in the mixture lies 20 meV per atom below a measured form, which is in space group Fm-3m (COD 9008598).", "The relaxed crystal is itself among the listed phases, one from Alexandria.", "The magnetic order is undecided, since the lowest states are too close to rank with confidence."]}, "run_times": {"relaxation_and_ground_state": ["The learned potential PET-MAD, first guess at the structure, which DFT may not use (19 atoms): 13 s on 4 vCPUs (AMD EPYC).", "r²SCAN single point, 4 runs (19 atoms): from 7 s (4×4×4 k-mesh, light settings) to 24 s (4×4×4 k-mesh, spin-polarised, light settings) on 4 vCPUs (AMD EPYC), summing to 56 s.", "r²SCAN single point, 5 runs (spin-polarised): from 8 s (38 atoms, 32 k-points, light settings) to 24 s (19 atoms, 256 k-points) on 16 vCPUs (AMD EPYC), summing to 78 s.", "r²SCAN relaxation (19 atoms, 5×5×5 k-mesh, spin-polarised, 4 steps): 9 s on 16 vCPUs (AMD EPYC).", "r²SCAN single point with band energies, 2 runs (19 atoms, 256 k-points, spin-polarised): 15 s (bands at 14 k-points) and 20 s (bands at 59 k-points) on 16 vCPUs (AMD EPYC).", "Together these used 37 vCPU-minutes."]}}